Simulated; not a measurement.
{"formula": "MnPd3In2", "space_group": "Cmmm", "property": "altermagnetism and spin splitting", "method": {"name": "r²SCAN", "program": "dft", "known_error": "Its classing of a given order agreed with a second analysis for all 137 antiferromagnets in our tests, so it is as sure as the calculated order and structure."}, "notes": ["In the calculated order, spins are opposed in half of the Mn–Mn pairs at 3.21 Å and in all at 4.58 Å. The real crystal's pattern can be another.", "The remaining notes are on the crystal's structure and ground state.", "r²SCAN can give a metal moments that are too large, or that the real one lacks, and can choose the wrong order."], "caution": "The crystal's structure or ground state is in some doubt; see the notes after the results.", "structure": {"cell": {"a": 4.581, "b": 13.76, "c": 6.34}, "sites": [["Mn", "4i", 0, 0.1684, 0], ["Pd", "4k", 0, 0, 0.2469], ["Pd", "8n", 0, 0.3309, 0.2412], ["In", "2b", 0.5, 0, 0], ["In", "2c", 0.5, 0, 0.5], ["In", "4j", 0, 0.167, 0.5]], "relaxed_in": "r²SCAN", "starting_structure": "a calculated one from the Alexandria database"}, "values": {"is_altermagnet": false, "largest_spin_moment_within_a_sphere_μB": 4.23}, "ground_state": {"method": "r²SCAN", "program": "dft", "energy_above_hull_meV_per_atom": 14, "magnetic_order": "antiferromagnetic"}, "notes_on_the_results": {"notes": ["It isn't an altermagnet, since a translation takes one spin's atoms to the other's, which makes the two spins' bands the same at every k-point. None of the orders that were searched is one.", "The remaining notes are on the crystal's structure and ground state.", "In its magnetic order, a distortion strains the crystal by up to 1.6% and shifts atoms by up to 0.06 Å, which is averaged out in the structure that is given."]}}